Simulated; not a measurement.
{"material": "amorphous SiO₂/largely crystalline HfO₂ with an oxide layer of 50% Sr and 50% V", "family": "dipole layers between amorphous silica and largely crystalline hafnia", "design": {"dopant": "V", "codopant": "Sr", "share": 50}, "added_cations_1e14_per_cm2": {"Sr": 3.63, "V": 3.63}, "method": "Learned potentials made this structure. NEP89 quenched the two films, and PET-MAD relaxed them, and then, with every mass set to 25 u, melted the middle of the stack at 5000 K, held it at 3200 K for 4.5 ps, cooled it to 1400 K in 9 ps and then to 100 K, and relaxed it. r²SCAN at 500 eV (PAW, Γ point, dipole correction) then relaxed it for up to 12 steps, towards 0.12 eV/Å. Atoms tagged 0 stayed where the potentials put them, and those tagged 2 moved as one body. The undoped stacks' and crystalline oxides' values were calculated beforehand in the DFT code, with the same PAW files. A threshold shift is the vacuum step of a blank, which is the same stack with a layer of HfO₂, less this stack's.", "check_against_measurements": "This method missed its check: for six elements, differences between mean shifts were 0.32 V off, where 0.25 was allowed and predicting no change gives 0.44. That supports a large change's direction, and not its size. The other quantities are unchecked. Measured with Sr alone, in other stacks: the most negative of five caps of unknown dose (Kirsch et al., Applied Physics Letters, 2008), whose shifts were 0.25 to 0.6 V in size (Sivasubramani et al., VLSI Symposium 2007). No measured shift was compared for V.", "limits": "There is no silicon channel, gate metal or fixed charge, and the layer was put at the interface by hand. The potentials have no explicit long-range electrostatics. PET-MAD's energies favour large dipoles more than r²SCAN's do, so it probably exaggerates differences between layers. The slab's free faces can set its gap. The melt's height is fixed by an assumed volume for each oxide, which the added thickness mostly repeats.", "note": "This is one small glass. Its step scatters from glass to glass by 0.6 to 1.2 V, depending on the layer, so only the mean of many is a prediction. A state's shares are as the DFT code divides it among the atoms, and another division would give other shares.", "zero_of_the_shifts": "The blank only adds HfO₂ to HfO₂, which should shift nothing, yet its vacuum step lies 0.26 ± 0.05 V from that of the stack with no layer, for an unknown cause. So the zero of these shifts is unsure by about that much, and those from the blank were mostly more negative than the measured ones.", "threshold_shift_of_all_cells_V": {"mean": -0.648, "standard_error": 0.08, "cells": 126, "mean_from_the_stack_with_no_layer": -0.387}, "r2SCAN": {"vacuum_step_hafnia_less_silica_eV": -1.068, "slab_gap_eV": 2.796, "highest_filled_state_shares": {"Si": 0.0, "O": 0.93, "Hf": 0.05, "V": 0.0, "Sr": 0.01}, "lowest_empty_state_shares": {"Si": 0.0, "O": 0.27, "Hf": 0.03, "V": 0.69, "Sr": 0.01}, "threshold_shift_V": -0.727, "largest_force_left_eV_per_angstrom": 0.117, "dopants": {"Sr": {"effective_coordination_number": 5.48, "oxygen_bond_angstrom": 2.582, "share_of_its_oxygens_on_Si": 0.05, "share_of_its_oxygens_on_Hf": 0.57}, "V": {"effective_coordination_number": 3.8, "oxygen_bond_angstrom": 1.71, "share_of_its_oxygens_on_Si": 0.0, "share_of_its_oxygens_on_Hf": 0.36}}, "Si_O_Si_bridges": 48, "oxygens_on_one_Si": 0, "O_O_bonds": 0}, "structure_from_the_learned_potentials": {"cell_angstrom": [10.5, 10.5, 30.0], "elements": "Si O O Si O O Si O O O O O O O O O O O Si Si O Si O O O O Si Si O O Si O O Si Si O Si O Si Si O O O O Si Si O O O O O O O Si Si O O O Si Si Si O O Si O O O Si O O O Si O O O O Hf O O O O Hf O O O O Hf O O O O O O Hf O Hf O O Hf O O O O Hf Hf Hf Hf Hf O Hf Hf Hf Hf O Hf Hf Hf O Hf O O O O Hf O Hf O O O O O O O O O O Hf O O Hf O Hf O O O O O O O V Sr O V O O V O Sr O V O Sr O O O Sr", "tags": "0010011010001101100100001001101110110010011110000110110111001001011101011112112111121122221212222122122211212111212211221112211122121222112221121111111111111111111111", "positions_angstrom": [[9.808, 4.388, 6.267], [6.827, 3.411, 8.061], [9.735, 6.631, 12.353], [0.954, 9.727, 6.714], [6.502, 7.398, 5.718], [4.883, 6.746, 10.157], [2.996, 4.509, 9.43], [2.878, 5.903, 8.623], [8.621, 7.573, 10.048], [0.759, 0.532, 5.729], [5.803, 4.938, 6.27], [9.678, 7.114, 7.722], [5.352, 5.582, 12.48], [4.339, 1.084, 11.842], [9.866, 4.404, 7.882], [3.028, 8.344, 9.484], [9.653, 1.249, 12.206], [4.779, 7.23, 7.556], [6.358, 0.833, 6.702], [8.662, 0.204, 11.427], [8.28, 4.0, 5.873], [10.03, 7.358, 6.159], [0.396, 3.266, 5.774], [7.738, 0.859, 7.601], [6.338, 4.489, 10.342], [0.888, 8.255, 6.033], [6.811, 3.658, 6.464], [9.693, 7.861, 11.261], [2.442, 9.858, 11.558], [4.859, 0.7, 7.419], [10.456, 4.022, 9.317], [3.117, 7.316, 11.978], [6.099, 2.957, 12.444], [3.263, 0.778, 7.853], [5.822, 3.375, 9.301], [3.272, 4.848, 11.009], [3.914, 7.117, 8.899], [10.159, 9.804, 7.736], [5.875, 1.576, 11.599], [6.037, 6.415, 6.914], [4.265, 3.652, 8.88], [10.446, 3.826, 12.453], [5.95, 1.934, 10.009], [1.567, 3.835, 9.234], [4.173, 6.126, 11.493], [0.844, 1.93, 6.579], [7.196, 6.24, 8.072], [6.655, 10.052, 5.721], [10.175, 5.834, 5.592], [1.71, 1.874, 11.582], [9.896, 5.188, 10.306], [2.39, 1.992, 7.142], [0.741, 8.024, 10.776], [2.906, 0.852, 11.092], [7.415, 8.677, 6.116], [9.12, 9.226, 11.903], [10.048, 2.696, 10.159], [3.116, 0.924, 9.475], [9.21, 0.554, 8.248], [8.287, 7.394, 8.491], [0.154, 2.393, 11.645], [6.299, 2.237, 5.858], [8.869, 8.301, 5.471], [2.307, 8.372, 10.952], [10.222, 1.77, 7.779], [7.982, 4.783, 12.33], [7.097, 0.511, 11.814], [6.451, 4.462, 11.955], [7.6, 8.695, 7.758], [8.934, 0.304, 9.821], [2.43, 9.941, 7.382], [9.52, 5.076, 11.896], [8.041, 0.125, 18.836], [8.162, 9.53, 14.576], [6.301, 5.39, 20.843], [6.246, 9.005, 24.517], [6.221, 4.362, 19.031], [4.55, 10.217, 19.013], [2.748, 9.008, 24.519], [7.588, 2.86, 19.099], [1.524, 6.319, 15.886], [9.745, 9.34, 19.012], [4.79, 2.887, 19.221], [4.493, 6.602, 22.515], [2.704, 5.466, 20.907], [6.262, 0.561, 20.866], [4.491, 2.604, 24.091], [9.744, 6.566, 24.476], [0.994, 9.327, 22.706], [2.744, 3.753, 24.529], [8.113, 5.454, 18.88], [6.242, 1.312, 24.462], [2.311, 4.035, 14.679], [2.745, 10.442, 22.986], [0.987, 1.356, 22.506], [6.246, 10.443, 22.989], [4.49, 1.352, 22.506], [6.168, 7.985, 20.305], [9.746, 10.446, 22.992], [9.746, 9.01, 24.524], [9.747, 5.474, 20.871], [4.496, 9.325, 22.7], [7.995, 1.356, 22.51], [4.496, 7.858, 24.096], [0.997, 1.557, 20.379], [8.108, 1.39, 20.392], [0.992, 2.604, 24.096], [2.776, 4.148, 19.276], [6.239, 3.753, 24.519], [1.019, 6.849, 20.343], [8.058, 6.831, 20.355], [9.807, 4.131, 19.089], [7.997, 7.859, 24.097], [9.623, 3.878, 17.139], [6.243, 5.193, 22.995], [2.743, 5.194, 23.002], [4.527, 6.818, 20.451], [1.102, 2.918, 18.84], [0.995, 7.86, 24.101], [9.743, 1.314, 24.467], [2.758, 2.638, 20.661], [2.642, 0.134, 20.765], [2.707, 9.826, 16.872], [9.745, 5.196, 23.002], [7.998, 6.604, 22.514], [2.505, 9.523, 18.723], [9.76, 0.138, 20.821], [6.486, 10.124, 16.761], [7.995, 4.078, 22.709], [7.999, 9.327, 22.704], [2.941, 7.921, 20.095], [2.745, 6.565, 24.472], [9.761, 7.985, 20.594], [2.74, 1.311, 24.457], [0.994, 4.08, 22.714], [6.248, 6.563, 24.467], [6.39, 9.272, 18.561], [0.91, 8.156, 18.721], [4.49, 4.076, 22.704], [7.993, 2.607, 24.096], [9.742, 3.755, 24.528], [4.382, 1.263, 20.369], [9.741, 2.664, 20.533], [0.991, 6.607, 22.518], [9.726, 9.052, 16.872], [2.847, 4.12, 17.205], [5.178, 9.31, 14.404], [4.263, 6.155, 15.48], [0.527, 9.416, 14.501], [6.494, 10.124, 15.009], [9.569, 6.488, 16.643], [6.191, 4.707, 17.038], [9.704, 9.906, 15.368], [0.865, 0.285, 18.771], [9.75, 1.071, 15.755], [2.731, 5.144, 15.793], [6.464, 1.243, 14.692], [1.232, 2.21, 16.514], [8.129, 8.07, 18.673], [5.786, 6.323, 16.426], [4.419, 5.476, 18.993], [7.768, 2.291, 16.557], [5.556, 7.585, 17.595], [0.969, 5.422, 18.946], [7.117, 6.714, 15.587], [2.867, 8.546, 14.942]]}, "structure_after_r2SCAN": {"cell_angstrom": [10.5, 10.5, 30.0], "elements": "Si O O Si O O Si O O O O O O O O O O O Si Si O Si O O O O Si Si O O Si O O Si Si O Si O Si Si O O O O Si Si O O O O O O O Si Si O O O Si Si Si O O Si O O O Si O O O Si O O O O Hf O O O O Hf O O O O Hf O O O O O O Hf O Hf O O Hf O O O O Hf Hf Hf Hf Hf O Hf Hf Hf Hf O Hf Hf Hf O Hf O O O O Hf O Hf O O O O O O O O O O Hf O O Hf O Hf O O O O O O O V Sr O V O O V O Sr O V O Sr O O O Sr", "tags": "0010011010001101100100001001101110110010011110000110110111001001011101011112112111121122221212222122122211212111212211221112211122121222112221121111111111111111111111", "positions_angstrom": [[9.808, 4.388, 6.267], [6.827, 3.411, 8.061], [9.738, 6.643, 12.334], [0.954, 9.727, 6.714], [6.502, 7.398, 5.718], [4.877, 6.747, 10.157], [2.995, 4.506, 9.425], [2.878, 5.903, 8.623], [8.609, 7.586, 10.049], [0.759, 0.532, 5.729], [5.803, 4.938, 6.27], [9.678, 7.114, 7.722], [5.331, 5.578, 12.478], [4.328, 1.099, 11.831], [9.866, 4.404, 7.882], [3.026, 8.347, 9.469], [9.658, 1.275, 12.21], [4.779, 7.23, 7.556], [6.358, 0.833, 6.702], [8.672, 0.23, 11.422], [8.28, 4.0, 5.873], [10.03, 7.358, 6.159], [0.396, 3.266, 5.774], [7.738, 0.859, 7.601], [6.329, 4.48, 10.359], [0.888, 8.255, 6.033], [6.811, 3.658, 6.464], [9.678, 7.884, 11.261], [2.428, 9.864, 11.526], [4.859, 0.7, 7.419], [10.457, 4.031, 9.313], [3.053, 7.28, 11.938], [6.108, 2.952, 12.478], [3.263, 0.778, 7.853], [5.823, 3.375, 9.306], [3.277, 4.836, 11.002], [3.914, 7.117, 8.899], [10.159, 9.804, 7.736], [5.871, 1.575, 11.616], [6.037, 6.415, 6.914], [4.265, 3.652, 8.88], [10.441, 3.854, 12.429], [5.946, 1.945, 10.026], [1.564, 3.834, 9.229], [4.166, 6.124, 11.485], [0.844, 1.93, 6.579], [7.196, 6.24, 8.072], [6.655, 10.052, 5.721], [10.175, 5.834, 5.592], [1.705, 1.883, 11.552], [9.888, 5.203, 10.285], [2.39, 1.992, 7.142], [0.72, 8.049, 10.754], [2.901, 0.857, 11.083], [7.415, 8.677, 6.116], [9.114, 9.251, 11.904], [10.037, 2.711, 10.156], [3.12, 0.926, 9.469], [9.21, 0.554, 8.248], [8.287, 7.394, 8.491], [0.159, 2.416, 11.636], [6.299, 2.237, 5.858], [8.869, 8.301, 5.471], [2.29, 8.38, 10.923], [10.222, 1.77, 7.779], [7.979, 4.795, 12.319], [7.113, 0.531, 11.794], [6.441, 4.465, 11.973], [7.6, 8.695, 7.758], [8.948, 0.315, 9.82], [2.43, 9.941, 7.382], [9.51, 5.095, 11.872], [7.443, -0.781, 18.767], [7.657, 8.65, 14.466], [5.714, 4.512, 20.766], [5.675, 8.138, 24.44], [5.645, 3.491, 18.945], [4.017, 9.324, 18.934], [2.177, 8.141, 24.442], [7.067, 2.009, 19.024], [1.043, 5.432, 15.637], [9.19, 8.469, 18.969], [4.266, 2.003, 19.155], [3.922, 5.736, 22.437], [2.128, 4.556, 20.815], [5.698, -0.293, 20.811], [3.92, 1.738, 24.014], [9.173, 5.699, 24.398], [0.424, 8.46, 22.628], [2.174, 2.886, 24.451], [7.526, 4.587, 18.804], [5.671, 0.445, 24.384], [1.809, 3.094, 14.559], [2.174, 9.575, 22.908], [0.416, 0.49, 22.428], [5.676, 9.576, 22.911], [3.92, 0.485, 22.428], [5.562, 7.079, 20.11], [9.175, 9.58, 22.914], [9.175, 8.143, 24.446], [9.174, 4.579, 20.776], [3.925, 8.458, 22.622], [7.424, 0.489, 22.432], [3.925, 6.992, 24.018], [0.45, 0.648, 20.265], [7.533, 0.501, 20.306], [0.421, 1.738, 24.018], [2.185, 3.273, 19.17], [5.668, 2.886, 24.441], [0.412, 5.934, 20.281], [7.465, 5.97, 20.266], [9.192, 3.228, 19.041], [7.426, 6.992, 24.019], [9.043, 3.067, 17.042], [5.672, 4.326, 22.917], [2.172, 4.327, 22.924], [3.949, 5.908, 20.384], [0.506, 2.024, 18.714], [0.424, 6.994, 24.023], [9.172, 0.447, 24.389], [2.187, 1.748, 20.52], [2.1, -0.748, 20.716], [2.414, 8.332, 16.897], [9.174, 4.329, 22.925], [7.427, 5.738, 22.436], [1.973, 8.52, 18.685], [9.195, -0.741, 20.723], [5.919, 9.335, 16.602], [7.424, 3.212, 22.631], [7.428, 8.461, 22.626], [2.341, 7.009, 20.077], [2.174, 5.699, 24.394], [9.167, 7.101, 20.552], [2.17, 0.444, 24.379], [0.423, 3.213, 22.636], [5.677, 5.696, 24.389], [5.839, 8.365, 18.364], [0.292, 7.207, 18.661], [3.919, 3.209, 22.626], [7.422, 1.74, 24.018], [9.171, 2.889, 24.45], [3.829, 0.365, 20.284], [9.193, 1.759, 20.454], [0.42, 5.74, 22.44], [9.177, 8.25, 16.802], [2.277, 3.337, 17.09], [4.713, 8.46, 14.22], [3.814, 5.193, 15.264], [0.068, 8.708, 14.507], [5.996, 9.298, 14.848], [9.164, 5.669, 16.674], [5.643, 3.742, 16.93], [9.168, 9.102, 15.311], [0.365, -0.664, 18.678], [9.104, 0.268, 15.679], [2.258, 4.26, 15.617], [5.971, 0.413, 14.458], [0.454, 1.682, 16.296], [7.597, 7.193, 18.581], [5.361, 5.336, 16.203], [3.856, 4.614, 18.888], [7.101, 1.506, 16.429], [5.22, 6.628, 17.322], [0.382, 4.517, 18.858], [6.717, 5.595, 15.346], [2.384, 7.596, 14.769]]}, "run_times": ["melt and quench of 2 cells with the learned potential PET-MAD, 64 runs (166 atoms): 2,007 to 5,670 s each on 4 vCPUs (AMD EPYC, Intel Xeon).", "r²SCAN relaxation, 128 runs (166 atoms): 115 to 1,144 s each on 16 vCPUs (AMD EPYC, Intel Xeon).", "HSE06 single point, 4 runs (166 atoms): 723 to 1,045 s each on 16 vCPUs (AMD EPYC, Intel Xeon)."]}